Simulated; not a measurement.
{"formula": "MgTi4O8", "space_group": "F-43m", "property": "relaxed structure and formation energy", "method": {"name": "r²SCAN+U (U = 1.4 eV on Ti)", "program": "dft", "known_error": "On oxides and halides with a U in our tests, it missed measured formation enthalpies by 0.03 eV per atom and volumes by 1% on average. Its competing phases and elements may have used one too. Put on one zero, their energies agreed within 0.13 meV per atom in nine of ten, but about one magnetic run in fifty ended in another state."}, "notes": ["A learned potential took the relaxation's first steps, and DFT finished it. No distortion of lower symmetry was looked for, except any that an order of spins or orbitals brings, so the crystal may be unstable against one.", "The hull is built from a list of measured and predicted phases of these elements, in the same method. Most of those were relaxed by a learned potential and then loosely by DFT, which in a few left the potential's cell as it was.", "The energies of the metals with a U, and of O₂, F₂ and Cl₂, each have a shift that is fitted to measured formation enthalpies.", "A label such as O1 counts that element's sites, in the structure's order.", "The formation energy is relative to hcp Mg, Ti's fitted energy and O₂'s fitted energy.", "The relaxed crystal is itself among the listed phases, one from the Materials Project.", "Its gap is called direct or indirect in the zone of the magnetic cell, which is twice as large as the crystal's primitive cell and folds its bands.", "In our tests on six oxides and oxyhalides of Ti or V with one d electron, the gap in r²SCAN with a U was 0.1 to 0.7 eV too narrow in three, but about 0.8 too wide in the three whose measured gaps are only 0.1 to 0.2 eV.", "r²SCAN+U can choose the wrong magnetic order, or give one to a crystal that really has none.", "A U can give moments to a compound with one d electron that really has none, as it does the metal SrVO₃, and VO₂, whose ions really pair."], "values": {"formation_energy_eV_per_atom": -3.152, "energy_above_hull_meV_per_atom": 80, "band_gap_eV": 0.54, "gap_is_direct": false, "least_direct_gap_eV": 0.79, "density_g_per_cm3": 3.74, "volume_Å3_per_atom": 11.73, "magnetic_order": "antiferromagnetic", "kind_of_order_is_decided_in_this_method": true, "net_moment_μB_per_formula_unit": 0.0, "dimensions_of_bonding": 3, "is_polar": false, "nearest_neighbours_Å": {"Ti–O": 1.97, "Mg–O": 2.0}, "neighbours": {"Mg": "4 O at 2.00 Å [MgO₄ tetrahedron]", "Ti": "6 O (3 at 1.97 and 3 at 2.06 Å) [TiO₆ octahedron, angles 83 to 97°]", "O1": "1 Mg at 2.00 Å and 3 Ti at 2.06 Å", "O2": "3 Ti at 1.97 Å"}, "shortest_distances_of_other_pairs_Å": {"Ti–Ti": 2.92, "Mg–Ti": 3.52}, "lowest_mixture_of_other_formulas": [{"formula": "Ti3O5", "space_group": "Cmc2_1", "share_of_atoms": 0.615, "formation_energy_eV_per_atom": -3.22, "structure_is_from": "our own calculations"}, {"formula": "MgTiO3", "space_group": "R-3", "share_of_atoms": 0.385, "formation_energy_eV_per_atom": -3.251, "structure_is_from": "the Materials Project"}], "energy_above_that_mixture_meV_per_atom": 80}, "structure": {"cell": {"a": 8.482}, "sites": [["Mg", "4a", 0, 0, 0], ["Ti", "16e", 0.3782, 0.3782, 0.3782], ["O", "16e", 0.1364, 0.1364, 0.1364], ["O", "16e", 0.6094, 0.6094, 0.6094]], "relaxed_in": "r²SCAN+U (U = 1.4 eV on Ti)", "before_relaxation": {"source": "a calculated one from the Materials Project", "space_group": "F-43m", "cell": {"a": 8.5}, "sites": [["Mg", "4a", 0, 0, 0], ["Ti", "16e", 0.3784, 0.3784, 0.3784], ["O", "16e", 0.1363, 0.1363, 0.1363], ["O", "16e", 0.6099, 0.6099, 0.6099]]}}, "notes_on_the_results": {"notes": ["The Ti₃O₅ in the mixture lies 24 meV per atom below a measured form, which is in space group C2/m (COD 2310725).", "Another structure of this formula, one from the Materials Project in space group P1, lies 2 meV per atom below the crystal, which counts as a tie, and its volume is about 5% smaller.", "In its magnetic order, a distortion strains the crystal by up to 0.8% and shifts atoms by up to 0.09 Å, which is averaged out in the structure that is given. Before that averaging, half of Ti has 6 O at 1.97 to 2.09 Å, 1/4 has 6 O at 1.86 to 2.14 Å and 1/4 has 6 O at 1.91 to 2.07 Å.", "Occupations of the d shells' natural orbitals, out of 1 for each spin, with U = 1.4 eV on Ti: half of Ti, majority 0.79, 0.26, 0.23, 0.14, 0.13 and minority 0.24, 0.22, 0.12, 0.11, 0.09; half of Ti, majority 0.30, 0.29, 0.21, 0.20, 0.16 and minority 0.29 × 2, 0.17 × 2, 0.15."]}, "run_times": {"relaxation_and_ground_state": ["The learned potential PET-MAD, first guess at the structure, which DFT may not use (13 atoms): 11 s on 4 vCPUs (Intel Xeon).", "r²SCAN+U single point, 13 runs (13 atoms): from 9 s to 50 s (both of those: 4×4×4 k-mesh, spin-polarised) on 4 vCPUs (AMD EPYC), summing to 5.4 min.", "r²SCAN+U single point, 7 runs (spin-polarised): from 9 s (26 atoms, 50 k-points, light settings) to 67 s (26 atoms, 36 k-points, light settings) on 16 vCPUs, summing to 2.8 min.", "r²SCAN+U search for the lowest filling of the orbitals, 2 runs (13 atoms, 16 k-points, spin-polarised, light settings): 1.9 to 2.6 min each on 4 vCPUs (AMD EPYC).", "r²SCAN+U relaxation, 11 runs: from 19 s (13 atoms, 240 k-points, spin-polarised, 2 steps) to 7.9 min (26 atoms, 120 k-points, spin-polarised, 16 steps) on 16 vCPUs, summing to 24 min.", "r²SCAN+U relaxation (13 atoms, 7×7×7 k-mesh, 5 steps): 20 s on 4 vCPUs (AMD EPYC).", "r²SCAN+U single point, 2 runs (13 atoms, 72 k-points, spin-polarised, light settings): 28 to 43 s each on 4 vCPUs (AMD EPYC).", "r²SCAN+U single point, 4 runs (26 atoms, spin-polarised, light settings): from 33 s (50 k-points) to 52 s (54 k-points) on 16 vCPUs, summing to 2.9 min.", "r²SCAN+U relaxation, with its SCF unconverged (26 atoms, 120 k-points, spin-polarised, 7 steps): 35 min on 16 vCPUs (AMD EPYC).", "r²SCAN+U relaxation, unconverged (26 atoms, 120 k-points, spin-polarised, 30 steps): 94 min on 32 vCPUs (AMD EPYC).", "r²SCAN+U relaxation (13 atoms, 240 k-points, spin-polarised, 7 steps): 6.0 min on 16 vCPUs (AMD EPYC).", "r²SCAN+U single point with band energies, 3 runs (26 atoms, 120 k-points, spin-polarised): from 60 s (bands at 15 k-points) to 2.2 min (bands at 239 k-points) on 16 vCPUs (AMD EPYC), summing to 4.5 min.", "Together these used 71 vCPU-hours."]}}